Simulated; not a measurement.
{"formula": "Cu2Al2Te3S", "space_group": "C2", "property": "Seebeck coefficient against doping and temperature", "of": {"carriers": "electrons"}, "method": {"name": "Boltzmann equation at a constant relaxation time, on r²SCAN's bands with spin–orbit coupling and without rVV10", "program": "The DFT code and BoltzTraP2 26.3.1"}, "notes": ["BoltzTraP2 interpolated the bands from 323 k-points that symmetry leaves distinct, and misses further points near the edges by about 1 meV.", "Each mass is that of one parabolic band with as many electrons and the same conductivity or Seebeck coefficient.", "The values without an axis are for grains of all orientations side by side. In so low a symmetry the axes are the conductivity's principal ones, which are found anew at each doping and temperature.", "While one sign of carrier conducts, the coefficient depends on how the relaxation time changes with energy, and not on its length. The second set of values has scattering in proportion to the density of states, which in doped crystals missed measurements by more, nearly always falling short, and sometimes had the wrong sign.", "Doping only moves the Fermi level in the static crystal's bands, which is crude at 10²¹ per cm³. Phonon drag and polarons are left out, and whether the crystal can be so doped or so heated isn't calculated.", "The remaining notes are on the crystal's structure and ground state.", "r²SCAN+rVV10 puts Cu's and Ag's filled d levels too high, so such a compound's gap is typically 0.6 to 1.1 eV too narrow, and can close."], "caution": "Some of these results are doubtful; see the notes after them.", "structure": {"cell": {"a": 12.879, "b": 5.823, "c": 5.836, "beta": 116.21}, "sites": [["Cu", "4c", 0.1137, 0, 0.8369], ["Al", "4c", 0.1178, 0.4522, 0.387], ["Te", "2a", 0, 0.7277, 0], ["Te", "4c", 0.2496, 0.7212, 0.7611], ["S", "2b", 0, 0.229, 0.5]], "relaxed_in": "r²SCAN+rVV10", "starting_structure": "a calculated one from the Open Quantum Materials Database"}, "values": {"net_doping_per_cm3": [1e+18, 1e+19, 1e+20, 1e+21], "seebeck_coefficient_microvolt_per_K": {"300 K": [-314, -139, -60, null], "600 K": [-426, -240, -132, -77], "900 K": [-530, -340, -200, -108]}, "seebeck_coefficient_with_scattering_by_density_of_states_microvolt_per_K": {"300 K": [-258, -91, 8, null], "600 K": [-347, -160, -17, -10], "900 K": [-410, -217, -56, -9]}, "seebeck_coefficient_by_axis_microvolt_per_K": {"best conducting": {"300 K": [-316, -141, -59, null], "600 K": [-427, -241, -130, -81], "900 K": [-530, -340, -200, -114]}, "second": {"300 K": [-316, -141, -58, null], "600 K": [-427, -241, -127, -81], "900 K": [-528, -338, -196, -114]}, "third": {"300 K": [-310, -134, -65, null], "600 K": [-422, -237, -143, -66], "900 K": [-532, -343, -206, -94]}}, "conductivity_over_relaxation_time_1e18_per_ohm_m_s": {"300 K": [0.1, 0.99, 7.4, null], "600 K": [0.092, 0.88, 7.2, 53], "900 K": [0.078, 0.77, 6.7, 50]}, "conductivity_over_relaxation_time_by_axis_1e18_per_ohm_m_s": {"best conducting": {"300 K": [0.11, 1.1, 8.4, null], "600 K": [0.1, 0.98, 8.0, 58], "900 K": [0.087, 0.85, 7.4, 55]}, "second": {"300 K": [0.11, 1.1, 8.3, null], "600 K": [0.099, 0.96, 7.8, 54], "900 K": [0.084, 0.83, 7.1, 51]}, "third": {"300 K": [0.089, 0.82, 5.5, null], "600 K": [0.075, 0.71, 5.7, 47], "900 K": [0.064, 0.62, 5.5, 42]}}, "undoped_seebeck_coefficient_microvolt_per_K": {"900 K": -373}, "undoped_seebeck_coefficient_with_scattering_by_density_of_states_microvolt_per_K": {"900 K": -696}, "undoped_seebeck_coefficient_by_axis_microvolt_per_K": {"best conducting": {"900 K": -253}, "second": {"900 K": -447}, "third": {"900 K": -442}}, "undoped_conductivity_over_relaxation_time_1e18_per_ohm_m_s": {"900 K": 0.00077}, "undoped_conductivity_over_relaxation_time_by_axis_1e18_per_ohm_m_s": {"best conducting": {"900 K": 0.00087}, "second": {"900 K": 0.00079}, "third": {"900 K": 0.00066}}, "undoped_carriers_of_each_sign_per_cm3": {"900 K": 7100000000000000.0}, "fermi_level_above_the_conduction_band_bottom_eV": {"300 K": [-0.03, 0.06, 0.24, null], "600 K": [-0.12, 0.01, 0.21, 0.49], "900 K": [-0.25, -0.06, 0.16, 0.46]}, "conductivity_mass_in_electron_masses": {"300 K": [0.27, 0.28, 0.38, null], "600 K": [0.31, 0.32, 0.39, 0.53], "900 K": [0.36, 0.37, 0.42, 0.57]}, "seebeck_mass_in_electron_masses": {"300 K": [0.25, 0.25, 0.44, null], "600 K": [0.29, 0.31, 0.55, 1.3], "900 K": [0.44, 0.47, 0.69, 1.3]}, "highest_power_factor_over_relaxation_time_1e10_W_per_m_K2_s": {"300 K": 9.3, "600 K": 31, "900 K": 58}, "doping_at_that_power_factor_per_cm3": {"300 K": 7e+20, "600 K": 9e+20, "900 K": 1e+21}, "seebeck_coefficient_at_that_power_factor_microvolt_per_K": {"300 K": -47, "600 K": -82, "900 K": -108}, "with_a_coefficient_of_at_least_100_microvolt_per_K": {"highest_power_factor_over_relaxation_time_1e10_W_per_m_K2_s": {"300 K": 1.9, "600 K": 29}, "doping_at_that_power_factor_per_cm3": {"300 K": 1e+19, "600 K": 5e+20}, "seebeck_coefficient_at_that_power_factor_microvolt_per_K": {"300 K": -134, "600 K": -101}}, "gap_of_these_bands_eV": 1.39}, "ground_state": {"method": "r²SCAN+rVV10", "program": "dft", "energy_above_hull_meV_per_atom": 33, "magnetic_order": "none"}, "notes_on_the_results": {"notes": ["The bands have a gap of 1.39 eV, against a gap of 1.46 eV without spin–orbit coupling.", "Within 0.3 eV of their bottom, the conduction bands have minima at Γ (one valley), at the zone-boundary point k = (0.5, 0.5, −0.5) (2 valleys, 0.26 eV higher) and at the zone-boundary point k = (1, 0, 0) (one valley, 0.28 eV higher). Here k is in the reciprocal axes of the conventional cell. Valleys with a barrier of under 15 meV between them count as one.", "The undoped values hang on the gap, and the coefficient above all on the assumption that electrons and holes have the same relaxation time. At 900 K they hold only for a perfect crystal, since a real one's defects can outnumber so few carriers. At 300 and 600 K the gap is too wide for the sums to give them.", "A null Seebeck coefficient at one doping is where the Fermi level would lie over 0.5 eV beyond the gap, which wasn't calculated.", "The highest power factor is sought among the dopings of 10¹⁷ to 10²¹ per cm³ that give the coefficient the carriers' own sign, and leave the Fermi level within 0.5 eV of the gap. At 900 K it is still rising at one of those limits. At 300 and 600 K its coefficient is under 100 μV/K in size, so the carriers' own conduction of heat would leave a poor thermoelectric."], "on_the_method": {"known_error": "In our only tests with gaps over 1 eV in r²SCAN, on three oxides and TiCoSb, whose gaps reach 2.2 eV, it fell short of all 14 measured coefficients, typically by a third."}}, "run_times": {"this_property": ["r²SCAN single point, 2 runs (8 atoms): 8 s (48 k-points) and 55 s (200 k-points) on 4 vCPUs.", "r²SCAN single point with band energies, 2 runs (8 atoms, 48 k-points): 7 s (bands at 20 k-points) and 31 s (bands at 106 k-points) on 4 vCPUs.", "r²SCAN+SOC single point with band energies, 4 runs (8 atoms, 48 k-points): from 12 s (bands at 5 k-points) to 52 s (bands at 182 k-points) on 16 vCPUs (AMD EPYC), summing to 2.0 min.", "BoltzTraP2, band interpolation and Boltzmann transport (8 atoms, 18 bands, 323 irreducible k-points): 27 s on 4 vCPUs (AMD EPYC).", "BoltzTraP2, band interpolation and search for valleys (8 atoms, 18 bands, 323 irreducible k-points): 18 s on 4 vCPUs (AMD EPYC).", "Together these used 41 vCPU-minutes."]}}